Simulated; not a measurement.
{"formula": "Ba2Sr6Cu5Co3O24", "space_group": "P2", "property": "band gap", "method": {"name": "HSE06, without phonons or spin–orbit coupling", "program": "dft", "known_error": "In our tests HSE06 left no gap in two magnets that are measured to have one of about 1 eV or more."}, "notes": ["The calculation keeps the crystal's symmetry, so it could miss a gap that needs orbitals or charges to order, or atoms to pair.", "The remaining notes are on the crystal's structure and ground state.", "r²SCAN+U can choose the wrong magnetic order, or give one to a crystal that really has none."], "caution": "Some of these results are doubtful; see the notes after them.", "values": {"band_gap_eV": 0.0, "sizes_of_the_largest_moments_within_atomic_spheres_μB": {"Co": 2.75, "Cu": 0.73, "O": 0.55}}, "structure": {"cell": {"a": 7.731, "b": 7.719, "c": 7.729, "beta": 90.05}, "sites": [["Ba", "2e", 0.2469, -0.0008, 0.752], ["Sr", "2e", 0.2431, 0.5045, 0.7539], ["Sr", "2e", 0.2448, 0.5039, 0.2471], ["Sr", "2e", 0.2444, 0.9972, 0.2466], ["Cu", "1a", 0, 0.2522, 0], ["Cu", "1a", 0, 0.7501, 0], ["Cu", "1b", 0, 0.2518, 0.5], ["Cu", "1b", 0, 0.7498, 0.5], ["Cu", "1c", 0.5, 0.7508, 0], ["Co", "1c", 0.5, 0.2553, 0], ["Co", "1d", 0.5, 0.2544, 0.5], ["Co", "1d", 0.5, 0.7488, 0.5], ["O", "1a", 0, 0.0008, 0], ["O", "1a", 0, 0.5015, 0], ["O", "1b", 0, 0.0023, 0.5], ["O", "1b", 0, 0.4995, 0.5], ["O", "1c", 0.5, 0.0056, 0], ["O", "1c", 0.5, 0.4993, 0], ["O", "1d", 0.5, 0.5118, 0.5], ["O", "1d", 0.5, 0.9879, 0.5], ["O", "2e", 0.0035, 0.2595, 0.2518], ["O", "2e", 0.0047, 0.744, 0.2496], ["O", "2e", 0.2503, 0.7445, 0.0041], ["O", "2e", 0.2491, 0.7455, 0.4976], ["O", "2e", 0.2488, 0.256, 0.0044], ["O", "2e", 0.2663, 0.2551, 0.4956], ["O", "2e", 0.4967, 0.7464, 0.2526], ["O", "2e", 0.5, 0.2561, 0.2375]], "relaxed_in": "r²SCAN+U (U = 2.3 eV on Co)", "starting_structure": "a calculated one from the Materials Project"}, "ground_state": {"method": "r²SCAN+U", "program": "dft", "energy_above_hull_meV_per_atom": 139, "band_gap_eV": 0.0, "magnetic_order": "ferrimagnetic", "kind_of_order_is_decided_in_this_method": false}, "notes_on_the_results": {"notes": ["Those differ slightly, which adds to the error of any difference between the runs, and can by itself fail a check.", "Neither spin has a gap at the Fermi level in HSE06.", "HSE06's state is the lower of two that were found with the d or f orbitals filled differently, by 1 meV per atom.", "HSE06's run for the gap ends with other moments than the ground state's: the net moment per formula unit goes from 0.62 to 0.11 μB.", "The remaining notes are on the crystal's structure and ground state.", "In its magnetic order, a distortion shifts atoms by up to 0.03 Å, which is averaged out in the structure that is given.", "The crystal comes out as a metal with its U, which suits insulators: a U favours moments, and an order of charges or orbitals that would open a gap can be missed."]}, "run_times": {"this_property": ["HSE06 single point with band energies, 2 runs (80 atoms, 9 k-points, bands at 3 k-points, spin-polarised): 13 min each on 32 vCPUs (Intel Xeon).", "PBEsol+U single point, 4 runs (80 atoms, 4 k-points, spin-polarised): 2.2 to 7.1 min each on 4 vCPUs (Intel Xeon), summing to 18 min.", "PBEsol+U search for the lowest filling of the orbitals (80 atoms, 4 k-points, spin-polarised, light settings): 5.2 min on 16 vCPUs (AMD EPYC).", "PBEsol+U single point, with its SCF unconverged (80 atoms, 4 k-points, spin-polarised): 3.0 min on 16 vCPUs (AMD EPYC).", "PBEsol+U single point, 2 runs (80 atoms, 4 k-points, spin-polarised): 24 to 25 min each on 16 vCPUs (Intel Xeon).", "Together these used 30 vCPU-hours."]}}